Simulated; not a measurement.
{"formula": "MgV2O6", "space_group": "C2/m", "property": "Seebeck coefficient against doping and temperature", "of": {"carriers": "holes"}, "method": {"name": "Boltzmann equation at a constant relaxation time, on r²SCAN's bands with spin–orbit coupling", "program": "The DFT code and BoltzTraP2 26.3.1", "known_error": "In our only tests with gaps over 1 eV in r²SCAN, on three oxides and TiCoSb, whose gaps reach 2.2 eV, it fell short of all 14 measured coefficients, typically by a third."}, "notes": ["BoltzTraP2 interpolated the bands from 390 k-points that symmetry leaves distinct, and misses further points near the edges by about 1 meV.", "Each mass is that of one parabolic band with as many holes and the same conductivity or Seebeck coefficient.", "The values without an axis are for grains of all orientations side by side. In so low a symmetry the axes are the conductivity's principal ones, which are found anew at each doping and temperature.", "While one sign of carrier conducts, the coefficient depends on how the relaxation time changes with energy, and not on its length. The second set of values has scattering in proportion to the density of states, which in doped crystals missed measurements by more, nearly always falling short, and sometimes had the wrong sign.", "Doping only moves the Fermi level in the static crystal's bands, which is crude at 10²¹ per cm³. Phonon drag and polarons are left out, and whether the crystal can be so doped or so heated isn't calculated.", "The remaining notes are on the crystal's structure and ground state.", "A real form can lie above another if it is made at high pressure or temperature. DFT can also misrank two forms, as r²SCAN puts rutile above anatase, and hcp Co above bcc.", "In our tests on thirteen oxides of pentavalent V, the gap in r²SCAN was from 13% narrower than the measured one to 30% wider, and more often wider."], "caution": "Some of these results are doubtful; see the notes after them.", "values": {"net_doping_per_cm3": [1e+18, 1e+19, 1e+20, 1e+21], "seebeck_coefficient_microvolt_per_K": {"300 K": [722, 524, 327, 138], "600 K": [794, 596, 398, 203], "900 K": [835, 637, 439, 242]}, "seebeck_coefficient_with_scattering_by_density_of_states_microvolt_per_K": {"300 K": [689, 490, 294, 108], "600 K": [754, 555, 357, 161], "900 K": [793, 594, 396, 199]}, "seebeck_coefficient_by_axis_microvolt_per_K": {"best conducting": {"300 K": [715, 517, 319, 130], "600 K": [783, 584, 386, 191], "900 K": [822, 623, 425, 228]}, "second": {"300 K": [727, 529, 332, 143], "600 K": [800, 602, 403, 208], "900 K": [855, 657, 459, 263]}, "third": {"300 K": [734, 536, 338, 152], "600 K": [812, 613, 415, 221], "900 K": [839, 641, 442, 245]}}, "conductivity_over_relaxation_time_1e18_per_ohm_m_s": {"300 K": [0.013, 0.13, 1.3, 13], "600 K": [0.011, 0.11, 1.1, 11], "900 K": [0.009, 0.09, 0.9, 8.5]}, "conductivity_over_relaxation_time_by_axis_1e18_per_ohm_m_s": {"best conducting": {"300 K": [0.021, 0.21, 2.1, 20], "600 K": [0.017, 0.17, 1.7, 15], "900 K": [0.012, 0.12, 1.2, 12]}, "second": {"300 K": [0.01, 0.1, 1.0, 9.9], "600 K": [0.0089, 0.089, 0.89, 8.5], "900 K": [0.0074, 0.074, 0.74, 7.2]}, "third": {"300 K": [0.009, 0.09, 0.9, 9.2], "600 K": [0.0086, 0.086, 0.86, 8.4], "900 K": [0.0072, 0.072, 0.72, 6.9]}}, "fermi_level_below_the_valence_band_top_eV": {"300 K": [-0.16, -0.1, -0.04, 0.04], "600 K": [-0.37, -0.25, -0.13, 0.0], "900 K": [-0.6, -0.42, -0.24, -0.05]}, "conductivity_mass_in_electron_masses": {"300 K": [2.1, 2.1, 2.1, 2.2], "600 K": [2.5, 2.5, 2.5, 2.6], "900 K": [3.1, 3.1, 3.1, 3.3]}, "seebeck_mass_in_electron_masses": {"300 K": [5.9, 5.9, 5.8, 5.5], "600 K": [5.1, 5.1, 5.1, 4.9], "900 K": [4.7, 4.7, 4.7, 4.6]}, "highest_power_factor_over_relaxation_time_1e10_W_per_m_K2_s": {"300 K": 25, "600 K": 44, "900 K": 50}, "doping_at_that_power_factor_per_cm3": {"300 K": 8e+20, "600 K": 1e+21, "900 K": 1e+21}, "seebeck_coefficient_at_that_power_factor_microvolt_per_K": {"300 K": 159, "600 K": 203, "900 K": 242}, "gap_of_these_bands_eV": 3.0}, "structure": {"cell": {"a": 9.326, "b": 3.44, "c": 6.784, "beta": 111.57}, "sites": [["Mg", "2a", 0, 0, 0], ["V", "4i", 0.1952, 0, 0.6596], ["O", "4i", 0.0417, 0, 0.7267], ["O", "4i", 0.3085, 0, 0.4364], ["O", "4i", 0.3489, 0, 0.8854]], "relaxed_in": "r²SCAN", "starting_structure": "a measured one from the Crystallography Open Database"}, "ground_state": {"method": "r²SCAN", "program": "dft", "energy_above_hull_meV_per_atom": 13, "magnetic_order": "none"}, "notes_on_the_results": {"notes": ["The bands have a gap of 3.00 eV, against a gap of 3.00 eV without spin–orbit coupling.", "Within 0.3 eV of their top, the valence bands have maxima at the zone-boundary point k = (0.5, 0.5, −0.5) (2 valleys), at a point near k = (0, 0.32, 0.5) (2 valleys, 0.20 eV lower) and at a point near k = (1, 0.25, 0) (2 valleys, 0.23 eV lower). Here k is in the reciprocal axes of the conventional cell. Valleys with a barrier of under 15 meV between them count as one.", "The highest power factor is sought among the dopings of 10¹⁷ to 10²¹ per cm³ that give the coefficient the carriers' own sign, and leave the Fermi level within 0.5 eV of the gap. At 600 and 900 K it is still rising at one of those limits.", "The remaining notes are on the crystal's structure and ground state.", "The crystal lies 13 meV per atom above another structure of this formula, one built by analogy with a form of NiV₂O₆, in space group C2/c."]}, "run_times": {"this_property": ["r²SCAN+SOC single point with band energies, 2 runs (9 atoms, 108 k-points): 21 s (bands at 128 k-points) and 50 s (bands at 298 k-points) on 16 vCPUs (AMD EPYC).", "BoltzTraP2, band interpolation and Boltzmann transport (9 atoms, 12 bands, 390 irreducible k-points): 11 s on 4 vCPUs (AMD EPYC).", "BoltzTraP2, band interpolation and search for valleys (9 atoms, 12 bands, 390 irreducible k-points): 4 s on 4 vCPUs (AMD EPYC).", "Together these used 20 vCPU-minutes."]}}